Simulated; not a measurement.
{"formula": "Hf6CO", "space_group": "P-31c", "property": "dilute substitutional solute", "of": {"solute": "Zn"}, "method": {"name": "r²SCAN supercell, relaxed in a fixed cell and corrected for its strain", "program": "dft", "known_error": "In pure non-magnetic metals, plain r²SCAN missed 22 measured heats of solution by 0.13 eV on average and up to 0.5, 32 changes of volume by 0.6 Å³ and up to 3.8, with transition metals' the worst, and 18 bindings with a vacancy by 0.07 eV and up to 0.2, and all three heats at saturation were 0.3 to 0.7 eV too high; no compound was checked."}, "notes": ["One atom of Zn took the place of one of Hf or O or C in a supercell of 48 atoms that repeats every 9.7 Å, and the atoms were relaxed in the fixed cell. Each of three unlike sites was calculated.", "The values leave out spin–orbit coupling."], "caution": "Some of these results are doubtful; see the notes after them.", "structure": {"cell": {"a": 5.595, "c": 10.437}, "sites": [["Hf", "12i", 0.0093, 0.3307, 0.1236], ["C", "2b", 0, 0, 0], ["O", "2c", "1/3", "2/3", 0.25]], "relaxed_in": "r²SCAN", "starting_structure": "a calculated one from the Alexandria database"}, "values": {"replaces": "Hf", "heat_of_solution_from_its_element_eV": 1.63, "chemical_potential_of_the_replaced_atom_for_that_heat_from_its_element_eV": -0.06, "heat_of_solution_at_saturation_eV": 2.22, "change_of_volume_Å3_per_solute_atom": -4.4}, "ground_state": {"method": "r²SCAN", "program": "dft", "energy_above_hull_meV_per_atom": 43, "magnetic_order": "none"}, "notes_on_the_results": {"notes": ["Its heat of solution on Hf is 1.63 eV, counted from hcp Zn (space group P6_3/mmc). By these energies the host lies above a mixture of other phases, and so can't grow in equilibrium. The conditions that those would set stand in for its growth, with a chemical potential, counted from the element at 0 K, of −0.06 eV for Hf. The heat would be 2.25 eV on O and 2.58 eV on C. At saturation the heat on Hf is 2.22 eV, with chemical potentials, counted from the elements at 0 K, of −0.59 eV for Zn and −0.06 eV for Hf, in equilibrium with solid Hf₃C₂ from Alexandria, solid HfO₂ from the Materials Project, solid Hf₆O (structure by analogy) and solid Hf₃ZnC from Alexandria. That heat depends on how stable solid Hf₃C₂, solid Hf₆O and solid Hf₃ZnC really are, for which only a predicted structure was used. The higher the heat at saturation, the less dissolves. The host lies 43 meV per atom above its competing phases of other formulas, and is taken as level with them for the chemical potentials, which is a convention: setting them by the host and some of those phases could move a heat by many times that much.", "With the Zn on Hf, relaxing moves the nearest atoms: 1 C by 0.05 Å inwards; 1 O by 0.18 Å outwards. The Zn ends 0.39 Å off the site, and as nearest neighbours has 1 C at 2.17 Å and 1 O at 2.77 Å. By the cell's stress and the host's bulk modulus, each atom of Zn would shrink the crystal by 4.4 Å³, or 25% of a mean atom's volume. This state has no moments, and no run started with one on the solute.", "On O the Zn would change the volume by +17.1 Å³, and has 6 Hf at 2.54 Å. On C it would change the volume by +12.8 Å³, and has 6 Hf at 2.42 to 2.66 Å.", "No site between the atoms was calculated. Each cell was relaxed again after the Zn had been pushed 0.3 Å off its place, so that no symmetry could hold it. That lowered the cell's energy by 0.05 eV for the lone Zn on C, and the results above are for that form. A lower form may still have been missed. Zero-point motion and the entropy of vibrations are left out."]}, "run_times": {"this_property": ["Choice of a supercell: 2 s on 16 vCPUs (Intel Xeon).", "r²SCAN single point, 7 runs: from 75 s (16 atoms, 540 k-points) to 9.4 min (48 atoms, 180 k-points) on 16 vCPUs, summing to 26 min.", "r²SCAN relaxation in a fixed cell, 10 runs (48 atoms, 18 k-points): from 24 s (4 steps) to 3.1 min (6 steps) on 16 vCPUs, summing to 12 min.", "Together these used 10 vCPU-hours.", "Its runs, timed or not, include those on the perfect crystal, but not any shared ones behind its elements' energies and its competing phases."]}}